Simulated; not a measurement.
{"formula": "BeTe", "space_group": "F-43m", "property": "point defect", "of": {"defect": "Li on Be's site"}, "method": {"name": "HSE06 supercell at one k-point, with the atoms held where r²SCAN left them after a search in PBEsol, and corrected for its size", "program": "VASP 6.6.1, with our DFT code for the band gap and the permittivities, and pydefect 0.10.1 for the correction", "known_error": "Only two deep acceptors' levels were checked, which were 0.06 and 0.13 eV deeper than measured."}, "notes": ["Charges from +1 to −1 were calculated, in a supercell of 54 atoms whose images lie 12.0 Å apart. There, at one mean-value k-point, away from Γ, VASP relaxed six defect structures with PBEsol, and then, with r²SCAN, the best at each charge that the defect held. A relaxation stops, often at its first step in the second functional, once it is predicted to gain under 4 meV more in the first or 8 meV in the second, and that gain is counted. One that runs out of steps may have up to 50 meV left. The size correction (after Kumagai and Oba) uses a static permittivity of 8.2.", "Only the nearest neighbours are listed, so longer bonds may be left out.", "The remaining notes are on the crystal's structure and ground state.", "The gap in r²SCAN is typically 20 to 30% too narrow, by our tests.", "With spin–orbit coupling a gap in r²SCAN is usually too narrow, so it needn't be nearer the real one than the gap without."], "caution": "Some of these results are doubtful; see the notes after them.", "structure": {"cell": {"a": 5.658}, "sites": [["Be", "4a", 0, 0, 0], ["Te", "4c", 0.25, 0.25, 0.25]], "relaxed_in": "r²SCAN", "starting_structure": "a calculated one from the Materials Project"}, "values": {"host_band_gap_eV": 2.7, "stable_charges": [0, -1], "transition_levels": [{"charges": "0/-1", "above_valence_band_eV": 0.13, "below_conduction_band_eV": 2.57, "kind": "shallow acceptor"}]}, "ground_state": {"method": "r²SCAN", "program": "our DFT code", "energy_above_hull_meV_per_atom": 0, "magnetic_order": "none"}, "notes_on_the_results": {"notes": ["VASP then ran HSE06 on two of the defect's structures and on the perfect cell, with the atoms held. Those are the states that were stable in r²SCAN or might become so, and the hybrid hasn't tested any other charge. The valence-band top is the perfect cell's highest level, moved by r²SCAN's step from its k-point to the true top, and the gap of 2.7 eV is HSE06's by our DFT code. These values leave out spin–orbit coupling, which narrows the ground state's gap by 0.29 eV.", "As the Fermi level rises through the gap, the defect's charge goes from 0 to −1. (0/−1) is shallow: no deeper state of its hole was found, and a hydrogen-like model with a calculated band mass of 0.64 free-electron masses binds it by roughly 0.13 eV. No positive state was found to be stable in the gap.", "Counting from the valence-band top, the study from r²SCAN's energies, in the same gap, has (0/−1) shallow, about 0.13 eV from the valence-band top by a hydrogen-like model.", "At a charge of −1, it has 4 Te at 2.55 Å, where Be had 4 Te at 2.45 Å.", "In HSE06 some of the charge is in a band at a charge of 0, so that state is left out.", "These further numbers aren't settled. A state at a charge of 0 isn't counted, since some of the charge is in a band. If it is counted, then by HSE06's own states, at 0 and −1, (0/−1) lies 0.33 eV above the valence-band top. The energy of so spread a hole depends on the cell. At its one k-point, the perfect crystal's highest filled level lies 0.14 eV below the valence-band top, and the hole gains up to 0.11 eV by exchange with itself.", "A shallow level's depth isn't the hybrid's own, since the model takes its mass and permittivity from the study in r²SCAN. HSE06 often makes so wide a gap too narrow, by a few tenths of an eV or, in the widest, by over 2 eV, so levels may lie further from one edge or both than is given, and one just inside the true gap may be missed."]}, "run_times": {"this_property": ["Our DFT code, r²SCAN single point (2 atoms, 6×6×6 k-mesh): 3 s on 4 vCPUs (Intel Xeon).", "Our DFT code, HSE06 single point (2 atoms, 6×6×6 k-mesh): 4 s on 16 vCPUs (Intel Xeon).", "Our DFT code, r²SCAN single point with band energies (2 atoms, 7×7×7 k-mesh, bands at 4 k-points): 6 s on 4 vCPUs (Intel Xeon).", "Our DFT code, r²SCAN DFPT Γ-point phonons, permittivity and Born charges with their ground state (2 atoms, 6×6×6 k-mesh, 6×6×6 k-mesh for the density and further k-points of its own for the field's response): 9 s on 4 vCPUs (Intel Xeon).", "pydefect, finite-size charge corrections, 6 runs: 2 s each on 4 vCPUs (AMD EPYC), summing to 12 s.", "Its runs, timed or not, include those on the perfect crystal, and the semilocal search for the defect's structures."]}}